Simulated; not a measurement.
{"subject": "Diffusion of one Pb adatom on bare RuAl(110)", "series": ["Adatoms on bare RuAl(110), in which the adatom changes", "Pb adatoms on bare faces of compounds and semiconductors, in which the substrate changes"], "substrate": "The cell has Al₃₂Ru₃₂ and one adatom, in 11.91 × 10.31 Å at 125°, and is 21.8 Å high. The slab was cut from the bulk crystal, with 4 atomic layers. The lowest 2 are held at the bulk's places. Its lattice constants are r²SCAN+rVV10's. In r²SCAN+rVV10 this slab is slightly lower with weak magnetic moments, which may be an artefact of the functional. The clean slab was relaxed in each semilocal method, also from one random shake, which found nothing lower by over 0.02 eV.", "method": {"rev-vdW-DF2": "Plane-wave PAW in the DFT code, with a cutoff of 420 eV (the middle of a smooth one), 3 × 3 k-points centred on Γ, Gaussian smearing of 0.15 eV extrapolated to zero, and a dipole correction. Sites and saddles were run without spin, unless a test of each found a lower magnetic state. Each site and saddle is converged to 0.03 eV/Å on DFT's own forces, and each saddle's DFT curvature along its path is negative or nearly zero, unless a doubt says otherwise. Forces had an SCF tolerance of 1e-6 eV an atom, which is looser than the default. Each energy had the default, and the program's search for lower electronic states. In a magnetic slab that search keeps the order of the slab's moments.", "r²SCAN+rVV10": "Converged in the same way in the same cell, with a cutoff of 450 eV. Its points began at rev-vdW-DF2's, and it had no search of its own for other sites or paths.", "RPBE": "Converged in the same way in the same cell, with a cutoff of 420 eV. rev-vdW-DF2's points didn't give its barriers, so it had a search of its own, from those paths.", "search": "The learned potential PET-MAD-S v1.6.0 and then PET-OMat-S v1.0.0, corrected to this case's 32 rev-vdW-DF2 points, proposed the structures. From 9 unlike places it found 2 sites and traced 2 paths between sites. Exchange with the surface's atoms isn't covered. Every energy here is DFT's, but which sites a saddle joins, and the stability of each point in other directions, rest on that corrected potential.", "left_out": "The energies have no zero-point or thermal part, and no spin–orbit coupling. The cell is neutral, and the surface has no defects but those named."}, "known_errors": ["Against 87 measured barriers on flat faces, mostly of metals, r²SCAN+rVV10's median error is 26% (0.08 eV), more often too high than too low, which misses our mark of 20%. Between cases that share an adatom or a substrate and differ by over 0.1 eV, it has the right order in 169 of 186 pairs, with a mean error of 47% of the mean difference. The measurements have errors too, and those of different laboratories sometimes differ severalfold. Only 9 of them aren't on metals (Ge(001), Si(001), TiO2(110), graphene), and there the median error is 31% (0.09 eV), or 26% in PBEsol.", "Against 26 measured adsorption energies of metal atoms, nearly all on metals, r²SCAN+rVV10's median error is 26% (0.53 eV; always guessing the measured median gives 15%), and it binds too strongly in 21. That misses our mark of 10%.", "A harder search from other starts, begun on another potential, was made for 19 random cases of this sort (4 slower ones, on the less symmetric faces above all, had not ended, and may do worse). It changed 1 of 18 barriers by over 0.03 eV (+0.12 eV), and 3 more had a value in only one of the searches. Rearranged structures are only met by chance, and it met one over 0.1 eV below the usual search's lowest in 4 of those cases. In one its lowest site was 0.1 eV (3%) lower.", "Thicker or wider slabs of this sort weren't tried with an adatom."], "meanings": "An adsorption energy is from the clean slab and the free atom, and is negative where the atom binds. A barrier for hopping is the highest saddle on the lowest route that was found from the adatom's lowest site to a copy of it, less that site's energy. A structure counts as rearranged, and not as a site, if an atom of the slab has left its place, or if the adatom lies over 2 Å below where it would touch the slab from above (by covalent radii).", "doubts": ["Some of these results are doubtful; see the notes after them."], "energies_eV": {"barrier for hopping, in the easiest direction": {"rev-vdW-DF2": 0.51, "r²SCAN+rVV10": 0.551, "RPBE": 0.428}, "barrier for hopping, in any other direction": {"rev-vdW-DF2": 0.521, "r²SCAN+rVV10": 0.577, "RPBE": 0.455}, "adsorption energy": {"rev-vdW-DF2": -4.098, "r²SCAN+rVV10": -4.184, "RPBE": -3.435}}, "agreement_between_methods": ["The barrier for hopping spans 0.123 eV among these 3 methods, or 25% of their mean size.", "The adsorption energy spans 0.749 eV among these 3 methods, or 19% of their mean size.", "They agree on the sign of each energy that more than one of them gives."], "rates_per_second": {"about": "At 25, 100, 250 and 400 °C, for crossing one copy of that saddle from the site that its barrier counts from, by transition-state theory with no tunnelling or recrossing. Every method takes rev-vdW-DF2's prefactors, which treat the adatom alone, on a held slab, as a quantum harmonic oscillator. The prefactors haven't been checked against measurements, and an error of 0.1 eV in a barrier changes a rate 49-fold at 25 °C and 5.6-fold at 400 °C.", "hopping, in the easiest direction": {"prefactor": "3.2e12, 3.2e12, 3.2e12, 3.2e12 (assumed to be that for hopping in any other direction, so these rates may be tenfold off or more)", "rev-vdW-DF2": "7.6e3, 4.1e5, 3.9e7, 4.8e8", "r²SCAN+rVV10": "1.5e3, 1.1e5, 1.6e7, 2.4e8", "RPBE": "1.8e5, 5.3e6, 2.4e8, 2.0e9", "fastest_over_slowest": "1.2e2, 46, 15, 8.3"}, "hopping, in any other direction": {"prefactor": "3.2e12, 3.2e12, 3.2e12, 3.2e12 (from vibrations of 1.2, 1.7 and 3.2 THz at the site, and 0.6 and 3.3 THz across the saddle)", "rev-vdW-DF2": "5.0e3, 2.9e5, 3.0e7, 4.0e8", "r²SCAN+rVV10": "5.6e2, 5.1e4, 8.7e6, 1.5e8", "RPBE": "6.5e4, 2.3e6, 1.3e8, 1.2e9", "fastest_over_slowest": "1.2e2, 44, 15, 8.2"}}, "routes_in_rev-vdW-DF2": {"barrier for hopping, in the easiest direction": "The route runs along [001]. On the corrected potential the route has 1 move, of 3.0 Å, and advances by (-3.0, 0.0) Å.", "barrier for hopping, in any other direction": "The route runs across [001]. On the corrected potential the route has 2 moves, of 2.6 and 2.6 Å, and advances by (0.0, 4.2) Å."}, "sites_and_saddles_in_rev-vdW-DF2": {"lowest site": {"nearest_neighbours_A": "2 Ru at 2.73", "height_over_the_clean_slab's_outermost_atom_A": 2.24, "most_displaced_atom_of_the_slab": "Ru, by 0.10 Å", "adatom's_Bader_charge_e": 0.29, "adatom's_Hirshfeld_moment_muB": 0.0, "change_in_the_work_function_eV": -0.33, "atoms_around_the_adatom_A": "Pb 0.00 0.00 0.00; Ru 1.58 0.00 -2.23; Ru -1.58 0.00 -2.23; Al 0.00 2.09 -2.30; Al 0.00 -2.09 -2.29; Al 2.99 2.14 -2.24; Al 2.99 -2.14 -2.24; Al -2.99 -2.14 -2.24; Al -2.99 2.14 -2.24; Al 0.00 0.00 -4.34"}, "saddle of the hop in the easiest direction": {"energy_over_the_lowest_site_eV": 0.51, "nearest_neighbours_A": "1 Ru at 2.57", "height_over_the_clean_slab's_outermost_atom_A": 2.52, "most_displaced_atom_of_the_slab": "Al, by 0.02 Å", "adatom's_Bader_charge_e": 0.39, "adatom's_Hirshfeld_moment_muB": 0.0, "change_in_the_work_function_eV": -0.5, "adatom's_rough_share_of_the_motion_along_the_path": 0.95, "atoms_around_the_adatom_A": "Pb 0.00 0.00 0.00; Ru 0.00 0.35 -2.55; Al 1.51 -1.77 -2.52; Al -1.50 -1.77 -2.53; Al 1.49 2.45 -2.51; Al -1.49 2.45 -2.51; Ru -2.98 0.35 -2.53; Ru 2.98 0.35 -2.53"}, "saddle of the hop in another direction": {"energy_over_the_lowest_site_eV": 0.521, "nearest_neighbours_A": "1 Ru at 2.66", "height_over_the_clean_slab's_outermost_atom_A": 2.41, "most_displaced_atom_of_the_slab": "Al, by 0.08 Å", "adatom's_Bader_charge_e": 0.29, "adatom's_Hirshfeld_moment_muB": 0.0, "change_in_the_work_function_eV": -0.35, "adatom's_rough_share_of_the_motion_along_the_path": 0.94, "atoms_around_the_adatom_A": "Pb 0.00 0.00 0.00; Ru 0.11 -1.14 -2.40; Al -1.44 0.97 -2.46; Al 1.63 0.97 -2.44; Ru 0.10 3.04 -2.42; Ru -2.89 -1.16 -2.43; Ru 3.08 -1.17 -2.43"}}, "in_the_other_searches": {"RPBE": {"lowest site": {"nearest_neighbours_A": "2 Ru at 2.77", "size_of_the_adatom's_moment_muB": 0.0}, "saddle of the easiest hop": {"nearest_neighbours_A": "1 Ru at 2.59", "size_of_the_adatom's_moment_muB": 0.0}}}, "clean_surface": {"work_function_eV": {"rev-vdW-DF2": 4.91, "r²SCAN+rVV10": 4.83, "RPBE": 4.59}, "top_layer's_d_band_centre_from_the_Fermi_level_eV": {"rev-vdW-DF2": {"Ru": -0.86}}, "largest_Hirshfeld_moment_of_an_atom_muB": {"rev-vdW-DF2": 0.0, "r²SCAN+rVV10": 0.32, "RPBE": 0.0}}, "free_atom": {"moment_muB": {"rev-vdW-DF2": 2.0, "r²SCAN+rVV10": 2.0, "RPBE": 2.0}, "has_fractional_occupations_in": ["rev-vdW-DF2"]}, "notes_on_the_results": {"doubts": ["For the saddle of the hop in the easiest direction and saddle of the hop in another direction, the program warned in r²SCAN+rVV10 that a lower magnetic order may exist.", "For the lowest site, the program warned in r²SCAN+rVV10 that it couldn't confirm the electronic state as the lowest.", "The clean slab is magnetic in r²SCAN+rVV10 (up to 0.32 μB on an atom), but not in rev-vdW-DF2 and RPBE. That magnetism may be an error of the functional, which its values then carry."]}, "run_times": ["r²SCAN+rVV10 relaxation of a clean slab (64 atoms): 1,254 s on 16 vCPUs (AMD EPYC).", "rev-vdW-DF2 relaxation of a clean slab, 2 runs (64 atoms): 90 to 283 s each on 16 vCPUs (AMD EPYC).", "search for sites and paths on the learned potential PET-MAD-S v1.6.0 (65 atoms): 56 s on 8 vCPUs (Intel Xeon).", "rev-vdW-DF2 single points that steer the search in the DFT code, 5 runs (65 atoms): 9 to 17 s each on one H100.", "search for sites and paths on the learned potential PET-OMat-S v1.0.0, corrected to the DFT points so far, 6 runs (65 atoms): 92 to 239 s each on 8 vCPUs (AMD EPYC, Intel Xeon).", "rev-vdW-DF2 points that settle a minimum, and its search for lower states, in the DFT code (65 atoms): 42 s on one H100.", "rev-vdW-DF2 points that settle a saddle, and its search for lower states, in the DFT code, 3 runs (65 atoms): 31 to 56 s each on one H100.", "rev-vdW-DF2 single point of a clean slab, with the search for lower states, in the DFT code (64 atoms): 183 s on 16 vCPUs (AMD EPYC).", "rev-vdW-DF2 states of a free atom in the DFT code (1 atoms): 44 s on 8 vCPUs (AMD EPYC).", "rev-vdW-DF2 single points for the adatom's vibrations in the DFT code, 3 runs (65 atoms): 18 to 19 s each on one H100.", "r²SCAN+rVV10 single point of a clean slab, with the search for lower states, in the DFT code (64 atoms): 363 s on 16 vCPUs (AMD EPYC).", "r²SCAN+rVV10 states of a free atom in the DFT code (1 atoms): 122 s on 8 vCPUs (AMD EPYC).", "r²SCAN+rVV10 points that settle a minimum, and its search for lower states, in the DFT code (65 atoms): 60 s on one H100.", "r²SCAN+rVV10 points that settle a saddle, and its search for lower states, in the DFT code, 2 runs (65 atoms): 38 to 48 s each on one H100.", "RPBE relaxation of a clean slab, 2 runs (64 atoms): 79 to 199 s each on 16 vCPUs (AMD EPYC).", "RPBE single point of a clean slab, with the search for lower states, in the DFT code (64 atoms): 186 s on 16 vCPUs (AMD EPYC).", "RPBE states of a free atom in the DFT code (1 atoms): 34 s on 8 vCPUs (AMD EPYC).", "RPBE points that settle a minimum, and its search for lower states, in the DFT code (65 atoms): 25 s on one H100.", "RPBE points that settle a saddle, and its search for lower states, in the DFT code, 2 runs (65 atoms): 26 to 42 s each on one H100.", "RPBE single points that steer the search in the DFT code, 2 runs (65 atoms): 12 to 14 s each on one H100."]}